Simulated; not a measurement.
{"formula": "C16H17NO3S", "space_group": "P-1", "property": "band gap", "method": {"name": "HSE06, without phonons or spin–orbit coupling, but for the values that name the coupling", "program": "dft", "known_error": ""}, "notes": ["HSE06's band edges were sought on its k-mesh, at points where the ground state's bands lie at or near their edges, and where its own levels pointed to a narrower gap. So a place that symmetry doesn't fix is usually taken from those bands, and is only rough.", "Coordinates of k are in the reciprocal axes of the conventional cell."], "values": {"band_gap_eV": 3.86, "gap_type": "direct", "valence_top_at": "near k = (0.08, 0.49, 0.44)", "conduction_bottom_at": "near k = (0.08, 0.49, 0.44)", "least_direct_gap_eV": 3.86, "band_gap_with_spin_orbit_eV": 3.86}, "structure": {"cell": {"a": 7.903, "b": 9.672, "c": 10.047, "alpha": 73.88, "beta": 82.89, "gamma": 74.82}, "sites": [["C", "2i", 0.0056, 0.0587, 0.287], ["C", "2i", 0.0453, 0.3184, 0.9027], ["C", "2i", 0.0487, 0.1887, 0.8674], ["C", "2i", 0.0736, 0.8362, 0.6364], ["C", "2i", 0.0782, 0.4411, 0.8014], ["C", "2i", 0.0872, 0.1792, 0.7303], ["C", "2i", 0.103, 0.042, 0.6898], ["C", "2i", 0.1131, 0.4336, 0.6642], ["C", "2i", 0.1191, 0.3034, 0.6291], ["C", "2i", 0.1768, 0.0467, 0.2121], ["C", "2i", 0.226, 0.8724, 0.5711], ["C", "2i", 0.358, 0.8071, 0.4783], ["C", "2i", 0.3683, 0.5242, 0.303], ["C", "2i", 0.4131, 0.7507, 0.9245], ["C", "2i", 0.4408, 0.6353, 0.3423], ["C", "2i", 0.4785, 0.1345, 0.1065], ["H", "2i", 0.0238, 0.7457, 0.6277], ["H", "2i", 0.0181, 0.3229, 1.0099], ["H", "2i", 0.0248, 0.0935, 0.9468], ["H", "2i", 0.0753, 0.5422, 0.8293], ["H", "2i", 0.138, 0.5283, 0.5837], ["H", "2i", 0.1495, 0.2973, 0.5224], ["H", "2i", 0.2454, 0.5765, 0.2516], ["H", "2i", 0.3039, 0.7797, 0.9974], ["H", "2i", 0.3442, 0.0454, 0.5739], ["H", "2i", 0.3465, 0.4353, 0.3929], ["H", "2i", 0.3597, 0.7463, 0.831], ["H", "2i", 0.4606, 0.7255, 0.253], ["H", "2i", 0.4631, 0.4738, 0.231], ["H", "2i", 0.4284, 0.1289, 0.0122], ["H", "2i", 0.4455, 0.9761, 0.8444], ["H", "2i", 0.4354, 0.415, 0.6076], ["H", "2i", 0.4914, 0.6404, 0.972], ["O", "2i", 0.2424, 0.9541, 0.1476], ["O", "2i", 0.3149, 0.6997, 0.4403], ["O", "2i", 0.4937, 0.8476, 0.4371], ["N", "2i", 0.2405, -0.0033, 0.605], ["S", "2i", 0.2895, 0.1814, 0.2221]], "relaxed_in": "r²SCAN+rVV10", "starting_structure": "a measured one from the Crystallography Open Database"}, "ground_state": {"method": "r²SCAN+rVV10", "program": "dft", "energy_above_hull_meV_per_atom": 164, "band_gap_eV": 3.12, "magnetic_order": "none"}, "notes_on_the_results": {"notes": ["Spin–orbit coupling doesn't change the gap in r²SCAN on this structure, and so is taken not to change HSE06's.", "The remaining notes are on the crystal's structure and ground state.", "Its volume ends 9% smaller than in the measured structure from which it began. The calculation leaves out thermal and zero-point expansion."]}, "run_times": {"this_property": ["HSE06 single point with band energies (76 atoms, 8 k-points, bands at 6 k-points): 43 s on 32 vCPUs (Intel Xeon).", "r²SCAN single point, 2 runs (76 atoms): 10 s (12 k-points) and 43 s (64 k-points) on 16 vCPUs (Intel Xeon).", "r²SCAN single point with band energies, 3 runs (76 atoms, 12 k-points): from 31 s (bands at 37 k-points) to 38 s (bands at 15 k-points) on 16 vCPUs (Intel Xeon), summing to 1.8 min.", "r²SCAN+SOC single point with band energies (76 atoms, 12 k-points, with a search for the band edges over many further k-points): 56 s on 16 vCPUs (Intel Xeon).", "Together these used 80 vCPU-minutes.", "Of these, the runs added for a study of the band edges with spin–orbit coupling (methods run: r²SCAN, r²SCAN+SOC) used 57 vCPU-minutes.", "A calculation may also rest on runs that weren't added for it."]}}